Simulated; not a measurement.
{"property": "binding of a point defect to a dislocation", "host": "SiC", "host_structure": "4H", "dislocation": "basal 30° Shockley partial", "burgers_vector": "1/3⟨1-100⟩, 1.78 Å long", "line": "⟨11-20⟩", "glide_plane": "(0001)", "core": "C core", "form": "glide set, with its core atoms paired along the line", "defect": "interstitial N", "series": ["Interstitials at the basal 30° Shockley partial (C core) in 4H-SiC, by defect", "Interstitial N at the dislocations of 4H-SiC, by dislocation"], "definition": "The defect's energy in the perfect crystal less that at its best place found at the core, each over the same cell without it, so that a positive value means attraction. The defect is defined by the atoms added and removed, and may take any shape. The main value has the Fermi level at the middle of each method's own gap, and on each side the charge that HSE06 makes stable there, among those found. The cores' own bands keep their filling.", "cell": "A periodic cell of 896 atoms, 12.3 Å long along the line, has two straight dislocations of opposite sign, joined by a ribbon of single Shockley stacking fault. Each lies 17 Å from the nearest other, and the cell was strained to cancel its mean stress, except along the line. The two cores are chemically unlike. One dislocation takes the defect.", "method": "Plane-wave PAW DFT in our DFT code, at 0 K, with no vibrations or spin–orbit coupling. Every run has a cutoff of 330 eV (the middle of its fade, and below the program's default for many elements) and Gaussian smearing of 0.01 eV. r²SCAN relaxed the structures, at its own lattice. The values in HSE06 and a dielectric-dependent r²SCAN hybrid (15.1% exact exchange, which is 1/ε∞ in r²SCAN) are single points on those. Each supercell's energy follows our DFT code's search for lower electronic states, magnetic ones included. The reference is a perfect supercell of 896 atoms with the same length along the line. Forces are under 0.02 eV/Å, at the k-point (¼, ¼, ¼). Charged cells have Kumagai and Oba's correction, with r²SCAN's static permittivity (a mean of 10.0), and the two cells are aligned by the potential at the atoms farthest from the cores. A charge counts only where our own test finds its carriers bound to the defect, and not spread through the cell or along a core. A carrier that only a hybrid's own relaxation would trap is missed.", "search": "At the core the learned potential PET-MAD made 96 relaxations, from unlike hollows and other places and from random leaps. At each charge of the main search another learned potential relaxed 76 starts. In 320 more in all, the interstitial had changed places with a near atom. DFT relaxed 38 structures: the lowest of those, and at other charges its own lowest and some with a bond opened. The perfect crystal was searched likewise, with 25 in DFT.", "known_errors": "This kind of calculation missed its small check against measurements. In Si, r²SCAN binds neutral O 44% and neutral B 90% more strongly than measured, and neutral Au 53% more weakly, though measurements average over sites. A weaker check of sites, mostly against images of nitride alloys, passed with 9 of 10: in eight cases in GaN, AlN and diamond (four from one experiment) r²SCAN puts the solute on the observed side of the core, as its size alone would, and in GaN it picks the dislocation that gathers more Al, but not the one that gathers more Mg. Binding energies in other hosts, and the charge levels, are unchecked. In 15 repeats, a cell with 1.8 times the atoms changed r²SCAN's binding by 0.025 eV (3%) on average, and by up to 0.08 eV (20%) for a charged dopant in GaAs. In 5, a longer line changed it by 0.016 eV (1%) on average. In 29 random cases, two searches from different seeds, one twice as wide and neither with exchanges of atoms, gave main values within 0.05 eV in 25. For a vacancy and an interstitial in SiC they differed by 0.6 and 0.7 eV (19 and 66%). In 6 cases the energy at some charge differed by over 0.1 eV, so the other charges and the levels are less sure. On 67 bindings in 14 semiconductors, r²SCAN in VASP differed by 0.024 eV (2%) on average, and at most by 0.18 eV (43%), for Cu in InP. That leaves out five in which VASP ended in another spin state, and those in which it gave no value. In 58 tests of r²SCAN, PBEsol and RPBE on small cells, these settings gave forces within 0.5% of those at 600 eV with the default cores.", "doubts": ["Some of these results are doubtful; see the notes after them."], "charge": {"at_the_core": 0, "in_the_perfect_crystal": 0}, "binding_energy_eV": {"r²SCAN": 3.65, "HSE06": 3.3, "dielectric-dependent r²SCAN hybrid": 3.57}, "agreement": "All find attraction. They span 0.35 eV, or 10% of their mean size.", "by_charge": {"+3": {"r²SCAN at the core": "1 C at 1.26 Å, 0.0 μB, but not stable while the clean core is neutral, so the core itself may hold these carriers", "r²SCAN in the perfect crystal": "4 Si at 1.86–1.91 Å, 0.0 μB"}, "+2": {"r²SCAN at the core": "3 Si at 1.72–1.78 Å, 1.0 μB", "r²SCAN in the perfect crystal": "4 Si at 1.87–1.91 Å, 1.0 μB", "binding_eV": {"r²SCAN": 4.42, "HSE06": 4.16}}, "+1": {"r²SCAN at the core": "3 Si at 1.72–1.77 Å, 0.0 μB", "r²SCAN in the perfect crystal": "1 C + 2 Si at 1.32–1.77 Å, 0.0 μB", "binding_eV": {"r²SCAN": 4.07, "HSE06": 3.75}}, "0": {"r²SCAN at the core": "3 Si at 1.73–1.76 Å, 1.0 μB", "r²SCAN in the perfect crystal": "1 C + 2 Si at 1.38–1.71 Å, 1.0 μB", "binding_eV": {"r²SCAN": 3.65, "HSE06": 3.3}}, "−1": {"r²SCAN at the core": "3 Si at 1.73–1.76 Å, 0.0 μB", "r²SCAN in the perfect crystal": "1 C + 1 Si at 1.43–1.63 Å, 0.0 μB", "binding_eV": {"r²SCAN": 3.64, "HSE06": 3.27}}, "−2": {"r²SCAN at the core": "1 C + 2 Si at 1.50–1.88 Å, 1.0 μB, but not stable while the clean core is neutral, so the core itself may hold these carriers", "r²SCAN in the perfect crystal": "not calculated"}, "−3": {"r²SCAN at the core": "1 C + 1 Si at 1.48–1.75 Å, 0.0 μB, but not stable while the clean core is neutral, so the core itself may hold these carriers", "r²SCAN in the perfect crystal": "leaves electrons in a band"}}, "charge_levels": {"about": "Transitions between the charges that count, in eV above the perfect crystal's valence edge, so with no shallow, hydrogen-like ones. HSE06 has only the charges that r²SCAN makes stable in or near its gap, at the core or in the crystal. The core's are given only within the window in which the clean core stays neutral, as judged by the clean array's bands and by opening a bond to trap two carriers. Here it's narrowed by a deeper trap, which separate runs found by relaxing a guest's charged form without the guest.", "r²SCAN": {"crystal's_gap": 2.61, "in_the_perfect_crystal": {"+3/+2": 0.31, "+2/+1": 0.4, "+1/0": 0.58, "0/−1": 1.67}, "window": [0.44, 1.7], "at_the_core": {"+2/+1": 0.75, "+1/0": 0.99}, "binding_eV_with_the_Fermi_level_at_the_window's_ends": [4.38, 3.64]}, "HSE06": {"crystal's_gap": 3.14, "in_the_perfect_crystal": {"+3/+2": 0.65, "+2/+1": 0.69, "+1/0": 0.96, "0/−1": 1.99}, "window": [0.46, 2.39], "at_the_core": {"+2/+1": 1.1, "+1/0": 1.41, "0/−1": 2.02}, "binding_eV_with_the_Fermi_level_at_the_window's_ends": [3.97, 3.27]}}, "by_place": {"about": "r²SCAN's binding at each unlike place that it relaxed, with the charge −1 there and in the perfect crystal.", "columns": ["x from the core's middle (Å)", "y", "the clean site's volume (% over the crystal's)", "nearest atoms", "binding (eV)"], "rows": [[0.0, -0.5, 1.1, "3 Si at 1.73–1.76 Å", 3.64], [-2.7, 0.0, 1.4, "1 C + 2 Si at 1.49–1.75 Å", 3.27], [0.1, -0.5, 1.9, "3 Si at 1.69–1.80 Å", 2.89], [-0.3, -0.5, 1.2, "1 C + 2 Si at 1.53–1.75 Å", 2.77], [-1.1, -0.5, 0.8, "2 C + 1 Si at 1.53–1.71 Å", 2.57], [0.0, 0.1, 3.5, "2 C at 1.52 Å", 2.48], [0.3, -0.8, 0.7, "1 C + 2 Si at 1.51–1.69 Å", 2.43], [-0.2, 0.1, 1.2, "1 C + 2 Si at 1.47–1.78 Å", 1.96], [0.0, -0.5, -0.5, "1 C + 3 Si at 1.54–1.92 Å", 0.58]]}, "structures_in_r²SCAN": {"about": "Of the main states. Atoms are given in Å from the guest, with z along the line, and at the core y normal to (0001). The crystal's nearest neighbours are 1.89 Å apart. An interstitial's clean site is the six nearest atoms of the clean cell. A Löwdin charge depends on its basis, and suits only a comparison of the two places.", "clean_core": {"period_ang": 6.16, "in_6.16_ang_of_line": {"rings_of_3_4_5_or_7_atoms": {"5": 3}, "atoms_without_their_four_usual_neighbours": {"C bonded to 1 C and 3 Si": 2}}, "shortest_and_longest_bonds_ang": {"Si–C": [1.81, 1.98], "C–C": [1.74, 1.74]}, "least_and_greatest_bond_angle_deg": [89, 128]}, "at_the_core": {"ang_from_the_core's_middle": 0.5, "side": "the extra half-plane's (compressed)", "clean_site's_Voronoi_volume_percent_over_the_crystal's": 1.1, "electron's_potential_energy_at_the_clean_site_over_the_far_atoms'_eV": -0.19, "nearest_atoms": "3 Si at 1.73–1.76 Å", "host_atoms_that_moved_over_0.3_bonds": 3, "Lowdin_charge_e": -0.98, "moment_added_to_the_cell_muB": 1.0, "atoms": ["N 0.00 0.00 0.00", "Si -1.52 0.78 0.25", "Si 1.55 0.77 -0.29", "Si 0.01 -1.76 0.04", "C -1.33 0.39 2.43", "C -2.54 0.16 -1.17", "C 2.49 0.17 1.28", "C 0.87 -2.37 -1.51", "C -0.13 -0.01 2.94", "C -1.74 -2.40 0.19", "C 0.87 -2.40 1.56", "C 1.37 2.66 -0.52", "C -1.38 2.62 0.72", "C -2.50 0.02 1.79", "C 2.50 0.18 -1.78", "C -0.05 0.07 -3.20", "Si -1.58 0.78 -2.67", "Si 1.59 0.80 2.78", "Si -2.61 -1.73 -1.30", "Si -0.45 3.28 -0.76"]}, "in_the_perfect_crystal": {"nearest_atoms": "1 C + 2 Si at 1.38–1.71 Å", "host_atoms_that_moved_over_0.3_bonds": 1, "Lowdin_charge_e": -0.73, "moment_added_to_the_cell_muB": 1.0, "guest's_Hirshfeld_moment_muB": 0.1, "relaxation_volume_from_the_cell's_pressure_ang3": 11.5, "atoms": ["N 0.00 0.00 0.00", "C 0.57 0.80 0.97", "Si 0.24 -1.62 0.40", "Si -0.69 1.01 -1.19", "C -0.64 -2.19 -1.12", "Si -0.59 1.22 2.27", "Si 2.27 1.21 0.63", "C 0.29 0.45 -2.65", "C -2.45 0.45 -1.09", "C -0.57 -2.06 2.04", "C 2.06 -2.06 0.52", "Si 0.29 -1.46 -2.59", "Si -2.39 -1.46 -1.06", "C -0.57 2.91 -0.98", "C -2.32 0.49 2.06", "C 2.96 0.49 -0.97"]}}, "notes_on_the_results": {"doubts": ["Atoms over two bonds from the defect moved by up to 1.1 Å, so the core has shifted or been rebuilt, and the value holds for one defect in each 12 Å of line."]}, "run_times": ["r²SCAN relaxation of the host alone in the dipole's cell, with a search for lower electronic states, in our DFT code (896 atoms): 552 s on 32 vCPUs (AMD EPYC).", "a search of a defect's sites and shapes, with the learned potential PET-MAD, 2 runs (896 atoms): 566 to 782 s each on 16 vCPUs (AMD EPYC).", "r²SCAN relaxation of the defect in the dipole's cell, with a search for lower electronic states, in our DFT code, 38 runs (897 atoms): 35 to 152 s each on one H100.", "relaxations with a learned potential, and not DFT, 23 runs (897 atoms): 16 to 43 s each on one shared H100.", "r²SCAN relaxation of the host after the guest has left, in the dipole's cell, with a search for lower electronic states, in our DFT code, 13 runs (896 atoms): 33 to 51 s each on one H100.", "HSE06 single point of the defect in the dipole's cell, with a search for lower electronic states, in our DFT code, 5 runs (897 atoms): 62 to 72 s each on one H100.", "HSE06 single point of the host alone in the dipole's cell, with a search for lower electronic states, in our DFT code (896 atoms): 57 s on one H200.", "r²SCAN relaxation of carriers that the clean core traps, in the dipole's cell, with a search for lower electronic states, in our DFT code, 2 runs (896 atoms): 652 to 792 s each on 32 vCPUs (AMD EPYC).", "HSE06 single point of carriers that the clean core traps, in the dipole's cell, with a search for lower electronic states, in our DFT code (896 atoms): 57 s on one H200.", "dielectric-dependent r²SCAN hybrid single point of the defect in the dipole's cell, with a search for lower electronic states, in our DFT code (897 atoms): 85 s on one H100.", "dielectric-dependent r²SCAN hybrid single point of the host alone in the dipole's cell, with a search for lower electronic states, in our DFT code (896 atoms): 78 s on one H200.", "r²SCAN relaxation of the host alone in the perfect supercell, with a search for lower electronic states, in our DFT code (896 atoms): 455 s on 32 vCPUs (AMD EPYC).", "r²SCAN relaxation of the defect in the perfect supercell, with a search for lower electronic states, in our DFT code, 25 runs (897 atoms): 33 to 294 s each on one H100.", "HSE06 single point of the defect in the perfect supercell, with a search for lower electronic states, in our DFT code, 5 runs (897 atoms): 63 to 109 s each on one H100.", "HSE06 single point of the host alone in the perfect supercell, with a search for lower electronic states, in our DFT code (896 atoms): 61 s on one H200.", "dielectric-dependent r²SCAN hybrid single point of the defect in the perfect supercell, with a search for lower electronic states, in our DFT code (897 atoms): 85 s on one H100.", "dielectric-dependent r²SCAN hybrid single point of the host alone in the perfect supercell, with a search for lower electronic states, in our DFT code (896 atoms): 88 s on one H100."]}